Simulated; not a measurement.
{"material": "amorphous Ge₄₁As₂₀Te₃₉", "nominal_atomic_percent": {"As": 20.0, "Ge": 41.0, "Te": 39.0}, "how_its_cells_were_made": "A learned potential (a NEP) cooled 6 melts of about 100 atoms (starting temperature 1200 K) at 0.7 K/ps, under 0.3 GPa, and another, PET-MAD, annealed them. VASP, in r²SCAN+rVV10 without spin, then relaxed each glass's atoms and volume at 0 K. The melts were cooled under a load, which was chosen to bring six trial glasses near their measured densities. So fast a quench leaves more disorder than a real glass has, and the composition may really crystallise or unmix.", "cell": "Number 4 of 6. One cell's values scatter about the glass's.", "atoms_in_the_cell": {"As": 20, "Ge": 41, "Te": 39}, "structure": {"method": "A learned potential's quench, last relaxed in r²SCAN+rVV10 by our DFT code.", "cubic_cell_side_angstrom": 14.295, "positions_angstrom": {"As": [[4.97, 0.3, 9.94], [0.73, 4.17, 9.03], [4.87, 0.89, 3.46], [1.62, 4.18, 11.37], [12.6, 7.54, 3.33], [0.33, 2.55, 12.66], [5.08, 4.05, 10.48], [5.98, 2.83, 6.82], [7.16, 0.92, 10.95], [10.24, 12.67, 9.78], [1.63, 0.72, 11.56], [13.03, 13.26, 12.91], [1.26, 0.12, 9.2], [7.27, 8.76, 8.27], [7.39, 3.38, 10.46], [8.08, 4.65, 12.5], [5.74, 3.22, 3.63], [3.97, 1.51, 11.9], [12.8, 3.17, 9.01], [12.26, 7.92, 7.04]], "Ge": [[12.09, 6.26, 9.03], [0.24, 6.15, 12.14], [8.62, 2.32, 4.93], [4.16, 3.85, 5.48], [4.55, 2.43, 8.76], [3.71, 6.39, 5.81], [6.93, 0.03, 2.35], [11.66, 14.16, 11.06], [10.84, 7.42, 5.05], [4.36, 10.36, 13.83], [1.06, 6.8, 2.68], [9.01, 11.04, 11.2], [3.86, 10.3, 7.29], [0.41, 8.36, 6.51], [1.87, 12.94, 13.12], [13.24, 10.1, 0.98], [9.65, 5.19, 5.22], [9.57, 2.56, 2.49], [5.08, 4.61, 1.65], [3.4, 8.07, 0.04], [0.5, 12.14, 6.32], [5.78, 6.3, 9.4], [11.83, 13.92, 7.3], [6.29, 5.56, 13.94], [12.31, 5.11, 2.97], [1.88, 8.98, 8.57], [11.45, 10.09, 7.89], [3.47, 1.06, 1.44], [2.12, 2.28, 8.25], [7.21, 8.79, 5.83], [11.38, 13.77, 0.4], [9.96, 9.58, 13.19], [13.13, 0.68, 9.21], [9.17, 11.23, 0.74], [5.98, 10.87, 8.63], [8.45, 14.2, 9.05], [0.84, 12.32, 1.04], [12.56, 3.16, 11.43], [9.43, 9.49, 9.29], [7.6, 7.01, 11.54], [6.75, 5.14, 7.39]], "Te": [[7.51, 7.85, 14.26], [9.31, 5.14, 7.87], [6.96, 12.94, 7.31], [4.43, 13.86, 13.75], [3.2, 3.41, 0.38], [12.17, 5.28, 12.86], [10.74, 11.77, 6.08], [9.29, 9.43, 4.39], [12.53, 10.7, 12.69], [10.38, 1.91, 12.03], [0.26, 4.31, 1.93], [13.98, 7.88, 10.25], [11.33, 8.04, 1.03], [1.0, 0.5, 1.98], [6.78, 11.69, 1.8], [9.94, 1.56, 7.52], [13.64, 0.05, 5.42], [3.18, 11.44, 1.79], [3.26, 6.52, 8.51], [0.77, 7.8, 14.14], [5.33, 10.37, 5.04], [2.06, 2.26, 5.64], [9.79, 5.14, 2.01], [9.09, 13.42, 13.59], [2.55, 10.82, 11.79], [8.6, 14.04, 4.28], [3.92, 6.92, 2.46], [7.62, 2.08, 0.77], [6.88, 6.29, 4.96], [4.15, 6.32, 12.56], [6.39, 11.25, 11.22], [0.36, 10.17, 4.6], [3.01, 12.76, 6.66], [11.38, 11.87, 2.22], [11.95, 3.71, 5.16], [11.93, 1.67, 1.61], [13.76, 11.21, 8.68], [10.28, 7.52, 10.77], [1.01, 6.01, 5.46]]}}, "density": {"method": "The volume that VASP's r²SCAN+rVV10 gave after the learned potential's quench.", "known_error": "It was about 4% under the measured density in 32 chalcogenide glasses and films.", "g_per_cm3": 5.37}, "thermal_conductivity": {"method": "Calculated by the harmonic theory of Allen and Feldman, in r²SCAN+rVV10 without spin, by our plane-wave PAW DFT code. That relaxed the cell's atoms again at its volume, to 0.003 eV/Å, and found its force constants by perturbation theory, at 300 eV and Γ. They were interpolated to 4×4×4 wavevectors. The long-ranged forces of the Born charges are left out in this cell, where the filled and empty levels at that k-point, which may be a defect's, lie within 0.5 eV, and the levels there are smeared by 0.05 eV. A mode's diffusivity sums its couplings to the others by the heat flux, and we gave that sum's delta function a Gaussian's standard deviation of 0.38 meV, which is four spacings of the lower half of the modes. The modes have Bose–Einstein statistics, and the structure is frozen at every temperature. Anharmonicity, the long free paths of sound waves, any electrons' heat and a film's interfaces are left out.", "known_error": "It usually reads low, and it failed its check on changes. For about 35 chalcogenide glasses and films at room temperature, it gave a median of about 0.75 of the measured value, and 0.6 to 1.15 for eight in ten. Most bulk selenides read about 0.7, as did Ge₂Sb₂Te₅, the best-measured film, while one laboratory's films and two Te-rich glasses mostly read high. It followed the changes among bulk Ge–Ga–Se glasses, but among like tellurides it did worse than assuming none. Other temperatures are unchecked, and many such glasses soften or crystallise below 600 K.", "at_300_k_w_per_m_k": 0.168, "along_x_y_and_z_at_300_k_w_per_m_k": [0.185, 0.17, 0.149], "by_temperature_w_per_m_k": {"100 K": 0.153, "150 K": 0.162, "200 K": 0.165, "250 K": 0.167, "300 K": 0.168, "400 K": 0.169, "500 K": 0.169, "600 K": 0.17}}, "run_times": ["r²SCAN+rVV10 relaxation, perturbation theory and Allen–Feldman sums in our DFT code (100 atoms): 1,328 s on 16 vCPUs (Intel Xeon)."]}